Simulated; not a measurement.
{"property": "adsorption energy", "adsorbate": "Br2", "adsorbate_name": "bromine", "adsorbate_formula": "Br2", "surface": "Ir(111), with a quarter layer of O in fcc hollows (2×2)", "series": ["Adsorption of the halogens on Ir(111), with a quarter layer of O in fcc hollows (2×2), changing the halogen"], "definition": "The energy of the slab with one adsorbate, less those of the relaxed clean slab and the free adsorbate, so that a negative one means binding. It has no zero-point, thermal or spin–orbit term.", "method": "Plane-wave PAW DFT, with a dipole correction and Gaussian smearing of 0.2 eV, extrapolated to none. r²SCAN+rVV10 relaxed the slabs at a cutoff of 570 eV with a shifted 2×2 mesh, and their energies are single points with a shifted 3×3 mesh. rev-vdW-DF2, vdW-DF2 and RPBE each relaxed the lowest structure and its references again, with no search of its own (so a looser form may be lower in it) and with the slab scaled to its own lattice, at 510 eV (570 for vdW-DF2). The free adsorbate is in a box, at Γ with 0.01 eV of smearing. The DFT code's cutoffs are the middle of a smooth edge, and its single points have its search for lower electronic states. The slab's runs have no spin.", "slab": "The slab was cut from the bulk crystal, with 4 atomic layers. The lowest 2 are held at the bulk's places. Its cell has 64 Ir and 4 O, and one adsorbate on one side, which is 0.98 per nm².", "search": "The learned potential PET-MAD with D3 and another learned potential proposed poses from 208 starts and 24 further moves. DFT took a few steps in 12 trials, and went on to relax 4. The search was for the whole molecule, and didn't look for its reactions, whose products may lie much lower. Starts were put in contact, so a barrier may lie between the gas and a structure here.", "known_errors": "This sort of face wasn't checked against measurements. On others r²SCAN+rVV10 mostly bound small adsorbates too strongly, with mean errors of 23% for atoms, radicals and CO on bare metals, 31% for other molecules there and 41% on bare conducting compounds. Against the RPA on its own structures, on Cu, Ru, Mo and TiN, r²SCAN+rVV10 bound molecules more strongly by 0.42 eV on average (44%, in 38 cases), and atoms and radicals by 0.45 eV (12%, in 17). rev-vdW-DF2 did so by 21% and 13%. In 70 random cases, two searches that were at least as thorough as this one differed by over 0.05 eV in five (by up to 1.2 eV, or about 50%), and in a sixth only one of them found a minimum with the molecule whole. So a lower structure is missed in a few per cent or more. In 25 cases, 1.3 to 2 times the area moved the energy by 0.02 eV on average (1%), and 0.19 at most. On ten metallic faces two more held layers moved CO's and O's energies by 0.06 eV on average (2%), and by 0.13 at most. ", "adsorption_energy_eV": {"r²SCAN+rVV10": -1.31, "rev-vdW-DF2": -1.17, "vdW-DF2": null, "RPBE": -0.48}, "why_null": {"vdW-DF2": "It didn't keep this form in that functional. It is split into 2 × Br (bonded to the surface's Ir). Within the adsorbate 1 Br–Br bond opened."}, "agreement": "The 3 functionals agree on the sign. They span 0.83 eV, or 63% of r²SCAN+rVV10's value.", "lower_product_from_another_start": {"about": "So in r²SCAN+rVV10 the whole adsorbate is at best metastable. The barrier to this wasn't calculated and may be high, and other products may lie lower.", "binding": "It is split into 2 × Br (bonded to the surface's Ir). Within the adsorbate 1 Br–Br bond opened.", "energy_from_the_same_zero_eV": {"r²SCAN+rVV10": -3.25, "rev-vdW-DF2": -2.86, "vdW-DF2": -2.44, "RPBE": -1.9}}, "log10_of_the_desorption_rate_per_s": {"about": "Only an estimate, which takes the binding energy for the barrier. Its prefactor of 1e15 per second is assumed, and could be off by two or three powers of ten. Each 0.1 eV of error in the energy is about another, and r²SCAN+rVV10 mostly binds too strongly, so the true rate is probably higher, and may lie outside the range. A reaction may come first.", "150 °C": {"r²SCAN+rVV10": -1, "range_over_the_functionals": [-1, 9]}, "300 °C": {"r²SCAN+rVV10": 3, "range_over_the_functionals": [3, 11]}}, "in_r²SCAN+rVV10": {"geometry": {"about": "A bond here is a distance within 0.4 Å of the sum of two covalent radii, or 0.3 Å with H.", "binding": "1 of its Br is bonded to 1 Ir of the surface.", "bonds_to_the_surface": {"adsorbate Br to surface Ir": {"ang": [2.45], "bond_index_ICOBI": [0.42]}}, "height_of_its_lowest_Br_over_the_outermost_O_ang": 1.14, "its_most_changed_bonds_free_and_adsorbed_ang": {"Br–Br": [[2.287, 2.493]]}, "largest_move_in_the_slab_but_for_H_ang": {"Ir": 0.05}, "shortest_distance_to_its_periodic_images_ang": 9.42}, "parts_of_the_energy_eV": {"straining_the_slab": 0.05, "straining_the_adsorbate": 0.25, "joining_the_two_in_those_shapes": -1.61}, "rVV10's_term_within_the_whole_eV": -0.36, "bader_charges_e": {"net_on_the_adsorbate's_atoms": -0.14, "at_its_closest_bonds_before_and_after": {"adsorbate Br": [0.0, 0.03], "surface Ir": [-0.06, 0.02]}}, "dipole_of_the_free_adsorbate_debye": 0.0, "work_function_clean_and_covered_eV": [5.76, 6.01], "d_band_centre_of_the_clean_site_from_the_fermi_level_eV": {"Ir": -2.27}, "vibrations": {"about": "Harmonic and unscaled. The slab is fixed but for atoms bonded to the adsorbate (unless 6.5 or more times as heavy as their partner), so some modes are partly the slab's. The zero-point change is with all of it fixed. The adsorbed list has only modes with over 12% of their kinetic energy on the adsorbate. Modes against the surface are rough, and those under 100 cm⁻¹ aren't listed.", "free_per_cm": [325], "adsorbed_per_cm": [205, 173, 114], "change_of_zero_point_energy_on_adsorption_eV": 0.01}, "structure": {"about": "In Å, from the slab's nearest atom, with z along the outward normal.", "cell_ang": [[10.844, 0.0, 0.0], [-5.422, 9.391, 0.0], [0.0, 0.0, 25.0]], "adsorbate": ["Br 0.61 -0.35 2.35", "Br -1.01 0.57 4.01"], "nearest_atoms_of_the_slab": ["Ir 0.00 0.00 0.00", "O -0.02 -3.16 1.19", "O 2.73 1.60 1.19", "Ir 1.43 -2.34 0.03", "Ir 2.75 -0.07 0.03", "O -2.71 1.56 1.20", "Ir -1.44 -2.33 0.01", "Ir 1.30 2.41 0.01", "Ir -2.72 -0.08 0.02", "Ir -1.29 2.39 0.02"]}}, "as_the_other_functionals_relaxed_it": {"rev-vdW-DF2": {"lattice_longer_by_percent": 0.6, "bond_from_its_Br_to_Ir_ang": 2.47}, "RPBE": {"lattice_longer_by_percent": 1.4, "bond_from_its_Br_to_Ir_ang": 2.52}}, "orbital_levels_from_the_vacuum_eV": {"about": "An empty level within 1.2 eV of the vacuum is left out.", "r²SCAN+rVV10": {"free_adsorbate": {"highest_filled": -7.11, "lowest_empty": -4.46}}}, "runs_below": "They are those on the slab with its adsorbate, and any that ran out of memory. The references' had like inputs, and are left out with their warnings. The first steps were stopped after six on purpose, which the DFT code can call a failure.", "run_times": ["relaxations with a learned potential, and not DFT (70 atoms): 19 s on one shared H100.", "search for poses with the learned potential PET-MAD-S 1.6.0 and D3 (70 atoms): 432 s on 16 vCPUs (Intel Xeon).", "r²SCAN+rVV10 first steps from several poses in the DFT code, 4 runs (70 atoms): 527 to 1,543 s each on 8 vCPUs (Intel Xeon).", "r²SCAN+rVV10 relaxation, 3 runs (70 atoms): 101 to 1,144 s each on 8 vCPUs (AMD EPYC, Intel Xeon).", "r²SCAN+rVV10 forces at displaced structures, for vibrations, in the DFT code (70 atoms): 1,255 s on 8 vCPUs (AMD EPYC).", "r²SCAN+rVV10 single point, 2 runs (70 atoms): 341 to 662 s each on 8 vCPUs (AMD EPYC).", "rev-vdW-DF2 relaxation, 2 runs (70 atoms): 77 to 413 s each on 8 vCPUs (AMD EPYC, Intel Xeon).", "rev-vdW-DF2 single point, 2 runs (70 atoms): 84 to 171 s each on 8 vCPUs (AMD EPYC, Intel Xeon).", "vdW-DF2 relaxation, 2 runs (70 atoms): 108 to 1,054 s each on 8 vCPUs (AMD EPYC, Intel Xeon).", "vdW-DF2 single point, 2 runs (70 atoms): 97 to 101 s each on 8 vCPUs (AMD EPYC).", "RPBE relaxation, 2 runs (70 atoms): 107 to 415 s each on 8 vCPUs (AMD EPYC, Intel Xeon).", "RPBE single point, 2 runs (70 atoms): 76 to 95 s each on 8 vCPUs (AMD EPYC)."]}